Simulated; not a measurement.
{"formula": "Ba2Ti6O13", "space_group": "C2/m", "property": "orbital make-up of the electronic states", "method": {"name": "r²SCAN+U (U = 1.4 eV on Ti), with Löwdin's projections of the states", "program": "our DFT code", "known_error": "In our tests on eleven compounds of Cr to Ni, VASP's U, which acts on other orbitals than our DFT code's, gave the d states 1 to 9 points more of the valence edge, in one made the lowest empty state another band's, and moved the d states' centre up by up to 0.4 eV and the anion's p down by up to 0.6 in the five where those were compared, while another choice of orbitals often changes a share by 10 to 60% of itself."}, "notes": ["Our DFT code projects the states on free atoms' orbitals, made orthogonal by Löwdin's method, and our own script averages over energy, so counts and shares are approximate.", "A shell's centre is the mean energy of the middle 80% of its filled states, over all its element's atoms, and its marks are the means around their 10% and 90% points. Its count includes its share of the bonds, so a formally empty shell has one too.", "What a shell has below the lowest energy that is counted, as in the 2s bands of N, O and F, is left out, so its count can be short.", "Energies are from the valence-band top, and states are counted down to −12 eV, or −17 for Ba 5p. A shell may have gaps between its marks, so its centre is a mean and needn't be a level. Weight in a distant band can pull a mark far out, and the centre too.", "The U lowers the filled states of the shell that it acts on and raises the empty ones, so these figures depend on its size.", "The shares of the highest filled and the lowest empty state are means over any states that are degenerate with them. Those within 0.3 eV can differ, since a flatter band nearby can outweigh that state.", "The rest of the states lies in shells that aren't named, such as most elements' outer s, or in no orbital, as between the atoms. Most metals' empty p shells aren't projected on, so their neighbours' counts and shares take in part of that weight.", "The empty d shell of Ba is projected on for the shares, and not for the counts.", "The d shell of Ba is wide enough to take in part of the neighbours' states, so its weight in the filled states can be too high.", "These states are calculated without spin–orbit coupling, which would split Ba 5p.", "The remaining notes are on the crystal's structure and ground state.", "A non-collinear magnetic order, of which none was calculated, may be lower.", "r²SCAN+U can choose the wrong magnetic order, or give one to a crystal that really has none.", "A U can give moments to a compound with one d electron that really has none, as it does the metal SrVO₃, and VO₂, whose ions really pair."], "caution": "The crystal's structure or ground state is in some doubt; see the notes after the results.", "values": {"filled_shells": {"Ba 5p": {"electrons_per_atom": 5.9, "centre_eV": -13.06, "lower_mark_eV": -13.2, "upper_mark_eV": -12.1}, "Ti 3d": {"electrons_per_atom": 2.0, "centre_eV": -5.11, "lower_mark_eV": -6.8, "upper_mark_eV": -0.9}, "O 2p": {"electrons_per_atom": 5.0, "centre_eV": -4.87, "lower_mark_eV": -6.6, "upper_mark_eV": -3.3}}, "shares_within_0.3_eV_of_the_valence_band_top_percent": {"Ti 3d": 83, "O 2p": 15, "Ba 5d": 1, "the rest": 2}, "shares_within_0.3_eV_of_the_conduction_band_bottom_percent": {"Ti 3d": 90, "O 2p": 7, "Ba 5d": 1, "the rest": 1}, "shares_of_the_highest_filled_state_percent": {"Ti 3d": 83, "O 2p": 15, "the rest": 2}, "shares_of_the_lowest_empty_state_percent": {"Ti 3d": 90, "O 2p": 8, "Ba 5d": 1, "the rest": 1}}, "structure": {"cell": {"a": 15.177, "b": 3.954, "c": 9.086, "beta": 98.39}, "sites": [["Ba", "4i", 0.4491, 0, 0.2246], ["Ti", "4i", 0.1206, 0, 0.0991], ["Ti", "4i", 0.1688, 0, 0.4435], ["Ti", "4i", 0.2472, 0, 0.7787], ["O", "2a", 0, 0, 0], ["O", "4i", 0.0709, 0, 0.3011], ["O", "4i", 0.13, 0, 0.6202], ["O", "4i", 0.1697, 0, 0.9201], ["O", "4i", 0.2357, 0, 0.2461], ["O", "4i", 0.2996, 0, 0.57], ["O", "4i", 0.3754, 0, 0.8896]], "relaxed_in": "r²SCAN+U (U = 1.4 eV on Ti)", "starting_structure": "a calculated one from the Materials Project"}, "ground_state": {"method": "r²SCAN+U", "program": "our DFT code", "energy_above_hull_meV_per_atom": 0, "magnetic_order": "antiferromagnetic"}, "notes_on_the_results": {"notes": ["The highest energy at which Ba 5p holds most of the states is −12.78 eV, and the next band begins 5.35 eV above that.", "The remaining notes are on the crystal's structure and ground state.", "One compound that might be among its lowest competing phases, BaTi₇O₁₄ (from the Materials Project, space group P-1, with 88 atoms in its primitive cell), went uncalculated, so the energy above the hull may be too low."]}, "run_times": {"this_property": ["Our DFT code, r²SCAN+U single point with density of states, 2 runs (42 atoms, 4×4×4 k-mesh, 448-point k-mesh for the density of states, spin-polarised): 2.9 to 10 min each on 16 vCPUs.", "Of these, the runs added for the analysis of the shells used 47 vCPU-minutes.", "Of these, the runs added for the analysis of the band edges used 2.8 vCPU-hours."]}}